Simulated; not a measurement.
{"formula": "C2H8N4O3", "space_group": "P2_1/c", "property": "refractive index and optical absorption", "method": {"name": "r²SCAN+rVV10 by independent particles, moved to HSE06's gap, without excitons, local fields, phonons or spin–orbit coupling", "program": "dft", "known_error": "In our tests on three crystals of molecules or rare-gas atoms the refractive index was 6 to 9% too high, partly because their relaxed cells are denser than the measured ones."}, "notes": ["Local fields, which are strong in a molecule or a molecular ion, would lower the index most along its bonds, and can halve the birefringence, though they hardly changed a carbonate's.", "The onsets rest on HSE06's gap, which is too narrow in such crystals, and leave out excitons, which lower a real edge and so take back much of that error, or reverse it. In our two tests, that gap lay 0.3 and 0.4 eV above the measured edge of absorption.", "Coordinates of k are in the reciprocal axes of the conventional cell.", "The remaining notes are on the crystal's structure and ground state.", "In a crystal of molecules, the gap in r²SCAN+rVV10 was typically 35 to 45% narrower than by G₀W₀ in our tests."], "values": {"refractive_index_at_long_wavelengths": 1.59, "electronic_permittivity": 2.54, "refractive_index_at_589_nm": 1.61, "refractive_index_at_589_nm_by_polarisation": {"at 38° from a": 1.56, "along b": 1.56, "at 39° from c": 1.7}, "birefringence_at_long_wavelengths": 0.13, "birefringence_at_589_nm": 0.137, "abbe_number": 55, "onset_of_direct_absorption_at_1_per_μm_eV": 7.03, "onset_above_band_gap_eV": 0.1, "onset_of_direct_absorption_at_10_per_μm_eV": 7.16, "direct_absorption_at_589_nm_per_μm": 0, "efficiency_of_an_ideal_solar_cell_0.5_μm_thick_by_direct_absorption_percent": 0.0}, "structure": {"cell": {"a": 8.885, "b": 4.858, "c": 12.971, "beta": 91.72}, "sites": [["C", "4e", 0.1833, -0.0185, 0.2313], ["C", "4e", 0.2406, 0.0238, 0.4825], ["H", "4e", 0.0633, 0.2351, 0.4183], ["H", "4e", 0.0643, 0.7887, 0.8224], ["H", "4e", 0.1265, 0.1532, 0.0417], ["H", "4e", 0.3244, 0.1314, 0.6233], ["H", "4e", 0.3336, 0.6943, 0.4034], ["H", "4e", 0.4124, 0.6557, 0.0679], ["H", "4e", 0.3958, 0.1968, 0.8237], ["H", "4e", 0.4617, 0.508, 0.6687], ["O", "4e", 0.0882, 0.5451, 0.6579], ["O", "4e", 0.3036, 0.1223, 0.2283], ["O", "4e", 0.4553, 0.0793, 0.8716], ["N", "4e", 0.1377, 0.2208, 0.479], ["N", "4e", 0.1494, 0.647, 0.8224], ["N", "4e", 0.2511, 0.6561, 0.9042], ["N", "4e", 0.3371, 0.4976, 0.062]], "relaxed_in": "r²SCAN+rVV10", "starting_structure": "a measured one from the Crystallography Open Database"}, "ground_state": {"method": "r²SCAN+rVV10", "program": "dft", "energy_above_hull_meV_per_atom": 78, "magnetic_order": "none"}, "notes_on_the_results": {"notes": ["Every transition is moved up by 1.17 eV, which makes the least direct gap 6.99 eV, as in HSE06. The band gap in HSE06 is 6.93 eV, and without phonons nothing is absorbed between the two.", "The transition across r²SCAN+rVV10's least direct gap, at a point near k = (0.07, 0, −0.43), is weak: its Kane energy 2|p|²/m is 0.09 eV, as a mean over polarisations. That is summed over the 2 transitions within about 0.03 eV of the lowest. The first transition at that point whose mean Kane energy is 1 eV or more lies 0.31 eV higher.", "Some polarisation reaches 1 per μm at 7.01 eV, and at 7.09 eV all of them do, a spread of 0.09 eV. The first polarisation lies at 38° from c and the last along b, 90° apart.", "Up to 14 eV, the mean ε₂, smoothed by 0.1 eV, has a peak of 3.1 at 8.2 eV."]}, "run_times": {"this_property": ["HSE06 single point with band energies (68 atoms, 12 k-points, bands at 9 k-points): 34 s on 16 vCPUs (Intel Xeon).", "r²SCAN+rVV10 single point with independent-particle optics (68 atoms, 36 k-points, 18-point k-mesh for the optics, 264 bands, k·p interpolation between the k-points): 46 s on 16 vCPUs (Intel Xeon).", "r²SCAN+rVV10 single point with independent-particle optics (68 atoms, 36 k-points, 1 k-point for the optics, 110 empty bands): 28 s on 16 vCPUs (Intel Xeon).", "Together these used 29 vCPU-minutes."]}}